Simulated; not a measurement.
{"formula": "LaIrGe2", "space_group": "Cmcm", "property": "surface energy and work function", "of": {"face": "(0 0 1)", "termination": "LaIrGe2, with LaIrGe2 at 2.20 Å beneath it as cut"}, "method": {"name": "r²SCAN on a slab", "program": "dft", "known_error": "In our r²SCAN tests, work functions were 0.2 eV too low on average and up to 0.7 (37 faces of 16 crystals), and five elements' mean surface energies within 21% of measurement; compounds' are untested."}, "notes": ["The surface stress is rough: in our test on one face of a metal, it went from 0.8 to 1.9 N/m with the mesh and the thickness.", "The cut breaks 15.8 La–Ge (3.28 to 3.33 Å), 10.5 La–Ir (3.34 Å), 5.3 Ir–Ge (2.50 Å) and 2.6 Ge–Ge (2.60 Å) bonds per nm², for the two new faces together.", "The slab is bare and stoichiometric. A learned potential (PET-OMat) chose its cut and starting positions, from which r²SCAN relaxed it. A reconstruction may have been missed, and no other thickness was tried.", "The values leave out spin–orbit coupling."], "caution": "The crystal's structure or ground state is in some doubt; see the notes after the results.", "values": {"surface_energy_J_per_m2": 1.14, "work_function_eV": 3.93, "tensile_surface_stress_averaged_over_directions_N_per_m": 1.7, "outer_atoms_move_out_from_slab_middle_A": {"La": -0.21, "Ir": -0.06, "Ge": {"least": -0.1, "greatest": 0.1}}}, "structure": {"cell": {"a": 4.404, "b": 17.251, "c": 4.394}, "sites": [["La", "4c", 0, 0.1091, 0.25], ["Ir", "4c", 0, 0.3199, 0.25], ["Ge", "4c", 0, 0.4596, 0.25], ["Ge", "4c", 0, 0.7496, 0.25]], "relaxed_in": "r²SCAN", "starting_structure": "a calculated one from the Open Quantum Materials Database", "slab": {"atoms": 24, "thickness_A": 13.2, "surface_cell": {"a": 4.4, "b": 8.9, "gamma": 104.3}}}, "ground_state": {"method": "r²SCAN", "program": "dft", "energy_above_hull_meV_per_atom": 0, "magnetic_order": "none"}, "notes_on_the_results": {"notes": ["The remaining notes are on the crystal's structure and ground state.", "Learned potentials relaxed some other structures of this formula and put them higher, and DFT didn't calculate them, so one may still be lower."]}, "run_times": {"this_property": ["The learned potential PET-OMat, first guess at the structure, which DFT may not use (8 atoms): 8 s on 4 vCPUs (AMD EPYC).", "The learned potential PET-OMat, screening and relaxations of candidate slabs, 4 runs (at most 112 atoms): from 28 s (1 face) to 3.0 min (13 faces) on 16 vCPUs, summing to 4.9 min.", "r²SCAN relaxation in a fixed cell, 3 runs (cell with vacuum, 5 steps): from 25 s (16 atoms, 81 k-points) to 47 s (24 atoms, 45 k-points) on 16 vCPUs (AMD EPYC), summing to 1.9 min.", "r²SCAN single point, 6 runs: from 21 s (8 atoms, 1,456 k-points) to 51 s (24 atoms, 91 k-points, cell with vacuum) on 16 vCPUs (AMD EPYC), summing to 3.0 min.", "Together these used 2.6 vCPU-hours.", "These runs were for 3 cuts of its faces together."]}}